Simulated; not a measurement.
{"formula": "CuAuSe4", "space_group": "P2_1/m", "property": "dielectric response", "method": {"name": "r²SCAN perturbation theory, at 0 K", "program": "dft"}, "notes": ["Our six compounds of Cu had electronic permittivities 15 to 38% too high.", "The indices and the reflectance, at normal incidence, hold well below the gap and above the vibrations, and the polarisability is by Clausius and Mossotti's relation. A single permittivity is a mean over directions, and the single index and the reflectance follow from the mean electronic permittivity. The principal indices are listed lowest first, and the birefringence is their spread.", "Tensors have x along a and y in the plane of a and b, and a Born tensor is that of the atom at its site's listed position, with a row for each direction of the field. An element's sites are numbered in the structure's order.", "The listed frequencies are harmonic, at Γ and transverse, with each degenerate set given once. Stability away from Γ wasn't calculated.", "The values leave out spin–orbit coupling.", "The remaining notes are on the crystal's structure and ground state.", "r²SCAN puts Cu's and Ag's filled d levels too high, so such a compound's gap is typically 0.6 to 1.1 eV too narrow, and can close."], "caution": "Some of these results are doubtful; see the notes after them.", "values": {"static_permittivity": 17.7, "electronic_permittivity": 16.1, "ionic_permittivity": 1.64, "refractive_index": 4.01, "principal_refractive_indices": [3.413, 4.233, 4.319], "birefringence": 0.906, "reflectance_below_the_gap": 0.361, "electronic_polarisability_Å3_per_formula_unit": 27.0, "static_permittivity_tensor": [[12.8, 0, 1.7], [0, 21.6, 0], [1.7, 0, 18.8]], "electronic_permittivity_tensor": [[12.1, 0, 1.7], [0, 17.9, 0], [1.7, 0, 18.2]], "born_charges_e": [{"site": "Cu", "mean": 0.55, "tensor": [[0.26, 0, 0.2], [0, 1.15, 0], [0.36, 0, 0.25]]}, {"site": "Au", "mean": 0.48, "tensor": [[0.1, 0.05, 0.74], [0.07, 0.12, -0.15], [0.15, 0.82, 1.21]]}, {"site": "Se1", "mean": 0.37, "tensor": [[0.15, 0, -0.32], [0, 0.67, 0], [-0.23, 0, 0.29]]}, {"site": "Se2", "mean": -0.78, "tensor": [[-0.65, 0, -0.43], [0, -1.98, 0], [-0.14, 0, 0.28]]}, {"site": "Se3", "mean": -0.31, "tensor": [[0.07, 0.79, -0.09], [1.29, 0.02, -0.09], [-0.08, 0.33, -1.01]]}], "infrared_active_frequencies_cm-1": [66, 70, 73, 79, 94, 97, 98, 105, 146, 157, 168, 186, 209, 211, 219, 227, 229, 244], "permittivity_that_each_adds": [0.08, 0.01, 0.13, 0.59, 0.04, 0.25, 0.04, 0.02, 0.22, 0.03, 0.06, 0.01, 0.02, 0.1, 0.02, 0.03, 0.01, 0.01], "other_optical_frequencies_cm-1": [59, 64, 74, 86, 93, 138, 143, 157, 169, 170, 189, 196, 201, 216, 236], "highest_polar_longitudinal_frequency_cm-1": 244}, "structure": {"cell": {"a": 4.488, "b": 7.453, "c": 8.124, "beta": 93.62}, "sites": [["Cu", "2e", 0.4605, 0.25, 0.3385], ["Au", "2a", 0, 0, 0], ["Se", "2e", 0.5676, 0.25, 0.632], ["Se", "2e", 0.6541, 0.25, 0.0675], ["Se", "4f", 0.1038, 0.4995, 0.3054]], "relaxed_in": "r²SCAN", "starting_structure": "a measured one from the Crystallography Open Database"}, "ground_state": {"method": "r²SCAN", "program": "dft", "energy_above_hull_meV_per_atom": 0, "magnetic_order": "none"}, "notes_on_the_results": {"notes": ["The k-mesh may be coarse for the vibrations. It wasn't refined further, since a small error in their forces would change the static permittivity by under 4%.", "The least direct gap is only 0.66 eV in r²SCAN, whose gaps are usually too narrow, so the electronic permittivity and the figures that grow with it may be too large. In our tests r²SCAN's ε∞ was 7% above measurement in GaAs, but 29% in Cu₂O, whose band edge has d states.", "Of the 1.64 that the ions add to the mean permittivity, 0.59 comes from the vibration at 79 cm⁻¹ (kinetic energy 39% Se, 37% Au and 24% Cu), 0.25 from that at 97 cm⁻¹ (65% Se, 22% Cu and 13% Au) and 0.22 from that at 146 cm⁻¹ (59% Se and 37% Cu). The lowest vibration that adds 0.1 or more is at 73 cm⁻¹ (46% Se, 38% Au and 16% Cu), and adds 0.13. The polar vibrations' mean frequency, weighted by what each adds and taken over inverse squares, is 92 cm⁻¹.", "The lowest optical vibration's kinetic energy is 86% Se and 14% Cu, and the highest one's 97% Se.", "With so narrow a gap the electronic permittivity can be far off.", "The structure's symmetry forbids piezoelectricity."], "on_the_method": {"known_error": "In our tests against measurements, in r²SCAN, electronic permittivities over 5, in transition metals' compounds, were typically 16% too high (12 crystals), and static ones under 20 in those compounds were 13% off (10, mostly measured at room temperature)."}}, "run_times": {"this_property": ["r²SCAN DFPT Γ-point phonons, permittivity and Born charges with their ground state (12 atoms, 160 k-points, further k-points of its own for the field's response): 6.1 min on 16 vCPUs (AMD EPYC)."]}}